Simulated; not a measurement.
{"formula": "Zr2Se3S3", "space_group": "Pm", "property": "lattice thermal conductivity", "of": {"temperature_K": 300}, "method": {"name": "the phonons' Boltzmann equation with three-phonon, four-phonon and isotope scattering, and wave-like tunnelling between branches, on forces from r²SCAN+rVV10", "program": "The DFT code, phono3py 4.13 and FourPhonon 1.3, with our own scripts for the force constants", "known_error": "In our test of r²SCAN+rVV10 near 300 K on 14 crystals of layers or chains, and none of molecules, it was typically a factor of 1.4 from the measured value, and mostly too high."}, "notes": ["Se and S are ordered here on sites with like surroundings, over which a real sample may mix them at random. The conductivity is the ordered model's. Scattering by disorder is left out, so the disordered alloy's may be several times lower, above all where it mixes unlike masses.", "The conductivity is a mean over directions, for the perfect lattice as it is at 0 K, whether or not that survives to this temperature.", "The force constants were fitted to the forces in 178 randomly displaced supercells, with Born charges found by perturbation theory with r²SCAN.", "Across weak bonds the value is the least sure: in three layered crystals, other random supercells moved it by 11 to 24%, and the ratio of the best direction to the worst by up to 37%.", "The strongest bonds set the cubic forces' share, which says little of a loosely held atom.", "The carriers' medians are weighted by the heat that each mode carries, and that of the free path needn't be the product of the other two. These medians follow whichever modes still carry the heat, so more scattering can raise them.", "The carriers' speed along a direction is only its part that way, and the figures that name no direction are of the mean.", "Branches are counted from the lowest at each wavevector.", "The phonons' mesh has 1,309 wavevectors, and a listed mode's share of the heat is that of all its equivalent wavevectors together. The modes nearest Γ also stand for the longer waves that the mesh misses, so their shares, and those of the lowest frequencies, depend on the mesh.", "Tunnelling between branches is in the conductivity, and is left out of the shares of the heat and of the medians.", "The grains' walls are taken to scatter every phonon. The values by axis within one grain include tunnelling.", "An element's sites are numbered in the order in which the structure lists them.", "Wavevectors q are in the reciprocal axes of the conventional cell."], "caution": "The crystal's structure or ground state is in some doubt; see the notes after the results.", "values": {"conductivity_W_per_m_K": 8.0, "conductivity_by_axis_W_per_m_K": {"a": 7.2, "b": 16, "c": 1.3}, "principal_conductivities_W_per_m_K": [1.2, 7.2, 16], "isotopically_pure_conductivity_W_per_m_K": 8.1, "conductivity_in_100_nm_grains_W_per_m_K": 4.6, "conductivity_by_axis_within_one_100_nm_grain_W_per_m_K": {"a": 4.2, "b": 9.1, "c": 0.56}, "frequency_below_which_heat_is_carried_in_100_nm_grains_cm-1": {"50%": 67, "90%": 149}, "percent_of_heat_by_the_lowest_three_branches_in_100_nm_grains": 67, "lattice_thermal_diffusivity_mm2_per_s": 4.8, "isochoric_heat_capacity_MJ_per_m3_K": 1.65, "heat_carriers": {"median_free_path_nm": 64, "median_speed_km_per_s": 2.4, "median_lifetime_ps": 21, "percent_of_heat_capacity_that_carries_half_the_heat": 1.4}, "heat_carriers_along_the_best_direction": {"median_speed_km_per_s": 2.2, "median_lifetime_ps": 19, "percent_of_heat_capacity_that_carries_half_the_heat": 1.1}, "heat_carriers_along_the_worst_direction": {"median_speed_km_per_s": 1.3, "median_lifetime_ps": 79, "percent_of_heat_capacity_that_carries_half_the_heat": 0.09}, "frequency_below_which_heat_is_carried_cm-1": {"50%": 48, "90%": 125}, "percent_of_heat_by_frequency_cm-1": {"0 to 20": 14, "20 to 40": 29, "40 to 60": 18, "60 to 80": 15, "80 to 100": 9, "100 to 120": 4, "120 to 140": 3, "140 to 160": 3, "over 160": 5}, "percent_of_heat_by_branch": {"1": 23, "2": 27, "3": 29, "4": 6, "5": 2, "6": 2, "7 to 24": 10}, "modes_that_carry_the_most_heat": [{"branch": 2, "at": "q = (0, 1/17, 0)", "equivalent_wavevectors": 2, "frequency_cm-1": 14, "speed_km_per_s": 2.6, "lifetime_ps": 520, "percent_of_heat": 3.0}, {"branch": 3, "at": "q = (0, 1/17, 0)", "equivalent_wavevectors": 2, "frequency_cm-1": 29, "speed_km_per_s": 5.4, "lifetime_ps": 120, "percent_of_heat": 2.8}, {"branch": 2, "at": "q = (1/11, 0, 0)", "equivalent_wavevectors": 2, "frequency_cm-1": 14, "speed_km_per_s": 2.5, "lifetime_ps": 460, "percent_of_heat": 2.6}, {"branch": 3, "at": "q = (1/11, 1/17, 0)", "equivalent_wavevectors": 4, "frequency_cm-1": 36, "speed_km_per_s": 4.6, "lifetime_ps": 78, "percent_of_heat": 2.5}, {"branch": 3, "at": "q = (0, 1/17, 1/7)", "equivalent_wavevectors": 4, "frequency_cm-1": 31, "speed_km_per_s": 5.0, "lifetime_ps": 66, "percent_of_heat": 2.3}, {"branch": 3, "at": "q = (1/11, 1/17, −1/7)", "equivalent_wavevectors": 4, "frequency_cm-1": 37, "speed_km_per_s": 4.5, "lifetime_ps": 70, "percent_of_heat": 1.9}, {"branch": 1, "at": "q = (0, 1/17, 1/7)", "equivalent_wavevectors": 4, "frequency_cm-1": 15, "speed_km_per_s": 2.3, "lifetime_ps": 210, "percent_of_heat": 1.6}, {"branch": 3, "at": "q = (1/11, 1/17, 1/7)", "equivalent_wavevectors": 4, "frequency_cm-1": 38, "speed_km_per_s": 4.4, "lifetime_ps": 51, "percent_of_heat": 1.2}], "heat_capacity_weighted_anharmonic_linewidth_percent_of_frequency": 1.1, "cubic_forces_at_classical_thermal_displacements_percent_of_harmonic": 17, "four_phonon_percent_of_heat_carrying_phonons_scattering": 7, "tunnelling_percent_of_conductivity": 1}, "structure": {"cell": {"a": 5.344, "b": 3.707, "c": 9.338, "beta": 97.82}, "sites": [["Zr", "1a", 0, 0, 0], ["Zr", "1b", 0.4259, 0.5, 0.6782], ["Se", "1a", 0.1746, 0, 0.495], ["Se", "1a", 0.4753, 0, 0.8962], ["Se", "1b", 0.9498, 0.5, 0.7826], ["S", "1a", 0.5941, 0, 0.5193], ["S", "1b", 0.2358, 0.5, 0.1633], ["S", "1b", 0.8482, 0.5, 0.1671]], "relaxed_in": "r²SCAN+rVV10", "starting_structure": "a calculated one from the Materials Project"}, "ground_state": {"method": "r²SCAN+rVV10", "program": "dft", "energy_above_hull_meV_per_atom": 50, "magnetic_order": "none"}, "notes_on_the_results": {"notes": ["The direction of the lowest principal value lies 1° from the normal to a and b.", "The conductivity would be 9% higher without four-phonon scattering, and 5% lower in the relaxation-time approximation.", "Our own correction for the longest sound waves, which phono3py's mesh samples poorly, gives 10% of the conductivity.", "By the fitted force constants, the lowest optical mode at Γ is 71 cm⁻¹, moving the atoms mostly along a, with 50% of its kinetic energy on Se (44% on Se1), 29% on S (16% on S1) and 20% on Zr (17% on Zr1); and the lowest mode of the waves that double the cell, at q = (0, 0, 1/2), is 14 cm⁻¹, moving the atoms mostly along a, with 47% of its kinetic energy on Se (17% on Se3 and 16% on Se2), 37% on Zr (19% on Zr2 and 19% on Zr1) and 16% on S. Under 40 cm⁻¹ the fit can be off by tens of cm⁻¹, and can hide a weak instability. A mode can be low because its atoms are heavy, so these shares needn't show which atom is held most loosely.", "A separate calculation of its harmonic spectrum, by frozen waves, found no imaginary mode at its own wavevectors.", "The remaining notes are on the crystal's structure and ground state.", "At its size, the gap in r²SCAN+rVV10 is typically 20 to 40% too narrow, by our tests, and can be under half the real one."]}, "run_times": {"this_property": ["Drawing of randomly displaced supercells: 2 s on 4 vCPUs (AMD EPYC).", "r²SCAN+rVV10 single point, 138 runs: from 7 s (32 atoms, 2×2×2 k-mesh) to 20 s (40 atoms, 18 k-points) on 16 vCPUs, summing to 25 min.", "r²SCAN+rVV10 single point, 44 runs (24 atoms): from 13 s (10 k-points) to 22 s (12 k-points) on 4 vCPUs (AMD EPYC), summing to 14 min.", "r²SCAN DFPT permittivity and Born charges with their ground state (8 atoms, 126 k-points, 480-point k-mesh for the density and further k-points of its own for the field's response): 92 s on 16 vCPUs (AMD EPYC).", "phono3py and FourPhonon, phonon Boltzmann transport with three-phonon scattering and randomly sampled four-phonon processes, after a fit of force constants to given forces (8 atoms, 1,309 three-phonon q-points): 5.5 min on 16 vCPUs (AMD EPYC).", "Together these used 9.4 vCPU-hours."]}}